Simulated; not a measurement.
{"material": "amorphous C₉₄H₆ at 3.098 g/cm³", "family": "covalent amorphous films", "design": {"base": "C", "second": "H", "second_percent": 6, "third": null, "third_percent": 0, "fourth": null, "fourth_percent": 0, "packing": 92}, "nominal_atomic_percent": {"C": 94.0, "H": 6.0}, "method": "One cell of this glass, which learned potentials quenched from the melt and DFT then relaxed. One cell's values scatter about the glass's. Springs hindered gas molecules from forming while it was hot, and where there is Si they also hinder any O from bonding to C or H. The density is an input. So fast a quench leaves far more dangling bonds than a real film has, and the composition may really crystallise or unmix. VASP then calculated the cells in r²SCAN+rVV10 at one k-point, without spin. A cell counts as relaxed if no force is over 0.15 eV/Å. A learned potential proposes how the ions follow a strain or a field, and directions in which it slides are pinned. That can leave one cell's modulus a fifth too high. The moduli are Voigt's averages, an upper bound. Neighbours are counted within 0.4 Å of the sum of their covalent radii but not across four-membered rings, and their means are over the atoms other than hydrogen. The mean bond length averages each kind of bond's median, and leaves out bonds to hydrogen. The formation energy is from the elements' crystals and molecules, whose runs had their own cutoff and k-meshes, with no correction. The electrons' responses are plain r²SCAN's. The spectrum is of independent electrons on a finer mesh, with the empty bands raised by HSE06's shift. The index is at 633 nm, from ε∞ in a finite field, with that spectrum's dispersion. A defect's absorption can pull a cell's index below √ε∞.", "check_against_measurements": {"summary": "Against measurements on deposited films, at their measured densities, this method's mean error, and its root-mean-square error in a change, were: Young's modulus 15% high and 31% (9 cases, and 4 with no value); index 31% high and 76% (10 cases, and 7 with no value); dielectric constant κ 4% low and 23% (13 cases, and 1 with no value). Over amorphous materials of all sorts, they were 1% high and 2% for 50 bond lengths, and 1% high and 13% for 53 coordination numbers. The index did no better than predicting no change. No formation energy or thermal conductivity was compared.", "properties": {"Young's modulus": {"bar": "missed, with an error in a change of 31%, against a bar of 22% and 143% for predicting no change", "least_change_taken_as_resolved": "37%"}, "dielectric constant κ": {"bar": "missed, with an error in a change of 23%, against a bar of 15% and 40% for predicting no change", "least_change_taken_as_resolved": "27%"}, "mean bond length": {"bar": "missed, with an error in a change of 2.7% among films, against a bar of 2% and 22% for predicting no change", "least_change_taken_as_resolved": "4%"}, "mean coordination number": {"bar": "missed, with an error in a change of 13% (15% among films), against a bar of 10% and 69% for predicting no change", "least_change_taken_as_resolved": "17%"}}, "failed": {"refractive index": "an error in a change of 76%, against a bar of 3.5% and 18% for predicting no change"}}, "atoms_in_the_cell": {"C": 96, "H": 6}, "density_g_per_cm3": 3.098, "youngs_modulus_gpa": 709.38, "mean_coordination": 3.75, "mean_bond_length_angstrom": 1.519, "formation_energy_ev_per_atom": 0.57, "pressure_gpa": 12.424, "bulk_modulus_gpa": 355.071, "shear_modulus_gpa": 303.927, "hse06_gap_between_levels_at_gamma_ev": 0.503, "failures": ["It gave no response to a field. Its gap in r²SCAN is under 0.25 eV, which is too narrow for a finite field."], "structure_from_the_learned_potential": {"cubic_cell_side_angstrom": 8.533, "positions_angstrom": {"C": [[1.35, 5.493, 5.589], [2.299, 8.214, 0.991], [1.617, 7.236, 1.986], [5.459, 1.061, 2.984], [3.8, 6.338, 5.942], [8.386, 5.464, 2.023], [1.0, 3.519, 7.301], [1.014, 3.307, 4.91], [3.668, 0.473, 1.238], [4.138, 4.958, 5.506], [4.277, 5.023, 3.99], [8.061, 3.542, 4.688], [7.999, 3.533, 7.124], [2.885, 7.159, 0.065], [2.36, 1.653, 3.597], [2.784, 4.092, 0.201], [8.367, 7.249, 3.726], [6.05, 1.861, 1.854], [3.766, 6.217, 1.121], [4.214, 0.119, 2.578], [0.374, 0.79, 2.589], [3.979, 0.076, 5.018], [5.069, 0.929, 5.514], [2.99, 2.56, 8.292], [8.38, 5.735, 5.902], [4.846, 2.271, 5.614], [3.441, 2.699, 5.393], [7.683, 4.999, 7.071], [3.871, 6.351, 3.482], [6.152, 7.028, 2.064], [0.863, 3.18, 2.619], [0.907, 1.086, 7.809], [5.874, 3.193, 5.779], [6.924, 3.069, 2.235], [6.618, 0.468, 3.762], [7.91, 2.818, 3.354], [7.423, 2.915, 8.317], [4.887, 2.595, 1.214], [1.808, 2.142, 7.389], [6.024, 4.401, 2.254], [7.323, 2.858, 5.87], [3.587, 3.722, 7.54], [4.408, 7.118, 4.737], [7.17, 1.569, 8.251], [7.588, 1.335, 5.922], [6.409, 0.448, 5.404], [1.65, 4.116, 6.047], [0.104, 0.968, 4.932], [6.742, 7.49, 8.066], [0.383, 4.022, 1.399], [0.904, 8.005, 3.012], [0.076, 5.739, 3.542], [3.194, 0.355, 3.699], [3.181, 3.938, 6.132], [2.383, 1.709, 5.972], [8.008, 7.247, 6.088], [8.041, 0.872, 7.3], [7.711, 3.342, 1.038], [4.588, 6.844, 7.045], [4.552, 6.977, 2.272], [4.861, 3.964, 1.431], [2.397, 6.521, 3.311], [7.94, 1.281, 3.621], [6.574, 7.46, 5.748], [0.298, 7.963, 5.142], [4.746, 8.474, 0.327], [1.331, 1.83, 4.954], [7.813, 7.941, 7.398], [1.029, 0.416, 0.462], [1.516, 5.413, 3.956], [6.325, 5.3, 4.612], [1.982, 6.532, 7.68], [6.146, 8.11, 0.732], [2.778, 0.279, 5.979], [6.933, 0.861, 0.96], [4.101, 7.61, 8.013], [6.008, 6.815, 4.585], [1.727, 3.866, 3.707], [8.376, 0.51, 1.288], [3.016, 2.941, 3.891], [1.438, 1.825, 2.513], [0.797, 6.296, 1.24], [5.519, 4.636, 3.601], [7.779, 5.06, 4.634], [5.603, 4.633, 5.874], [6.265, 5.292, 6.979], [1.292, 4.306, 0.092], [5.995, 6.735, 7.023], [2.225, 6.523, 6.189], [6.821, 5.642, 1.689], [2.118, 7.85, 3.918], [3.802, 1.848, 0.709], [6.803, 7.529, 3.42], [3.759, 4.826, 1.068], [1.801, 7.806, 5.397], [1.165, 5.786, 8.532]], "H": [[8.081, 5.51, 7.951], [3.045, 0.037, 6.982], [4.639, 3.876, 7.717], [5.021, 1.829, 3.598], [3.817, 3.139, 3.211], [6.7, 5.53, 0.617]]}}, "structure_relaxed_by_dft": {"cubic_cell_side_angstrom": 8.533, "positions_angstrom": {"C": [[1.349, 5.487, 5.585], [2.299, 8.22, 1.033], [1.626, 7.222, 2.011], [5.455, 1.067, 3.004], [3.8, 6.331, 5.948], [8.363, 5.476, 2.007], [1.014, 3.505, 7.298], [1.025, 3.307, 4.902], [3.624, 0.474, 1.313], [4.144, 4.948, 5.508], [4.265, 5.003, 3.971], [8.07, 3.539, 4.697], [8.007, 3.542, 7.117], [2.87, 7.208, 0.077], [2.324, 1.639, 3.63], [2.8, 4.035, 0.207], [8.358, 7.239, 3.733], [6.078, 1.862, 1.873], [3.763, 6.226, 1.091], [4.212, 0.126, 2.608], [0.357, 0.763, 2.587], [3.969, 0.071, 5.032], [5.071, 0.915, 5.561], [3.054, 2.54, 8.243], [8.38, 5.736, 5.912], [4.862, 2.274, 5.651], [3.453, 2.692, 5.384], [7.693, 5.009, 7.065], [3.863, 6.334, 3.459], [6.126, 7.055, 2.048], [0.854, 3.17, 2.615], [0.947, 1.087, 7.847], [5.888, 3.186, 5.81], [6.934, 3.071, 2.248], [6.617, 0.479, 3.79], [7.935, 2.819, 3.356], [7.343, 2.975, 8.297], [4.944, 2.57, 1.176], [1.848, 2.132, 7.378], [6.014, 4.418, 2.231], [7.351, 2.858, 5.882], [3.596, 3.72, 7.517], [4.414, 7.112, 4.751], [7.226, 1.599, 8.306], [7.601, 1.333, 5.946], [6.414, 0.438, 5.43], [1.653, 4.108, 6.04], [0.107, 0.958, 4.938], [6.714, 7.524, 8.065], [0.401, 4.002, 1.378], [0.902, 7.99, 3.026], [0.065, 5.729, 3.531], [3.195, 0.355, 3.723], [3.185, 3.936, 6.112], [2.384, 1.704, 5.963], [8.0, 7.244, 6.104], [8.064, 0.876, 7.341], [7.71, 3.351, 1.036], [4.57, 6.9, 7.062], [4.557, 6.988, 2.272], [4.857, 3.926, 1.417], [2.395, 6.523, 3.302], [7.934, 1.275, 3.632], [6.57, 7.441, 5.763], [0.291, 7.947, 5.144], [4.688, 0.125, 0.302], [1.352, 1.817, 4.92], [7.817, 7.948, 7.429], [1.063, 0.465, 0.525], [1.511, 5.411, 3.943], [6.32, 5.285, 4.612], [1.951, 6.576, 7.676], [6.107, 8.171, 0.718], [2.764, 0.276, 5.982], [6.929, 0.87, 0.981], [4.066, 7.694, 7.993], [6.006, 6.81, 4.582], [1.734, 3.863, 3.694], [8.362, 0.417, 1.303], [3.018, 2.931, 3.87], [1.444, 1.794, 2.466], [0.789, 6.311, 1.24], [5.531, 4.671, 3.572], [7.78, 5.055, 4.636], [5.62, 4.647, 5.84], [6.244, 5.271, 7.009], [1.304, 4.29, 0.086], [5.981, 6.739, 7.038], [2.236, 6.519, 6.18], [6.806, 5.653, 1.653], [2.116, 7.841, 3.931], [3.984, 1.69, 0.528], [6.798, 7.531, 3.424], [3.764, 4.822, 1.05], [1.793, 7.796, 5.403], [1.192, 5.773, 0.003]], "H": [[8.041, 5.482, 7.983], [2.989, 0.044, 6.999], [4.636, 3.939, 7.698], [4.999, 1.834, 3.615], [3.789, 3.098, 3.144], [6.682, 5.551, 0.573]]}}, "run_times": ["melt and quenches on learned NEPs in LAMMPS, and an anneal on PET-MAD-S 1.6, 6 runs (102 to 103 atoms): 3,325 to 3,573 s each on 4 vCPUs (Intel Xeon).", "r²SCAN+rVV10 relaxation in VASP, 6 runs (102 to 103 atoms): 177 to 1,112 s each on 16 vCPUs (AMD EPYC, Intel Xeon).", "r²SCAN response to a field in VASP, with no result, 3 runs: 42 to 62 s each on 16 vCPUs (AMD EPYC).", "r²SCAN+rVV10 elastic constants in VASP, 6 runs (102 to 103 atoms): 334 to 1,109 s each on 16 vCPUs (AMD EPYC, Intel Xeon).", "HSE06 levels in VASP, 4 runs (102 to 103 atoms): 65 to 170 s each on 16 vCPUs (AMD EPYC).", "r²SCAN optical spectrum in VASP, 4 runs (102 to 103 atoms): 304 to 350 s each on 16 vCPUs (AMD EPYC, Intel Xeon).", "r²SCAN response to a field in VASP (102 atoms): 939 s on 16 vCPUs (AMD EPYC).", "r²SCAN+rVV10 force constants in VASP (102 atoms): 614 s on 16 vCPUs (AMD EPYC)."]}